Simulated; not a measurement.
{"formula": "SrFeAgP", "space_group": "P4/nmm", "property": "relaxed structure and formation energy", "method": {"name": "r²SCAN", "program": "dft", "known_error": "On magnetic metals in our tests, it missed measured formation enthalpies by 0.08 eV per atom and volumes by 2% on average. Its competing phases and elements may have used any of our builds. Put on one zero, their energies agreed within 0.13 meV per atom in nine of ten, but about one magnetic run in fifty ended in another state."}, "notes": ["A learned potential took the relaxation's first steps, and DFT finished it. No distortion of lower symmetry was looked for, except any that an order of spins or orbitals brings, so the crystal may be unstable against one.", "The hull is built from a list of measured and predicted phases of these elements, in the same method. Most of those were relaxed by a learned potential and then loosely by DFT, which in a few left the potential's cell as it was.", "In our tests the cohesive energies of 22 transition metals missed by 0.4 eV per atom on average, and a compound carries its elements' errors in proportion.", "The states at the Fermi level are averaged over about 0.1 eV.", "Our list of phases has no other structure of this formula, so none was compared.", "r²SCAN puts the magnetic metals Cr, Fe and Co too low in energy beside many of their compounds, so one that has been made can seem unstable, most of all where that element is among its competing phases. In our tests, the formation energies of CoSb, Co₂P, Zr₂Co, HfCo₂, FeGe, FeSi and Cr₃Si lay about 0.1 to 0.2 eV per atom above measured ones, but those of Pt's alloys with Cr or Fe (CrPt₃, FePt, FePt₃ and Fe₃Pt) lay about as far below.", "In square sheets of Fe in tetrahedra, r²SCAN gives moments that are too large, and often a gap. Real crystals with such sheets are mostly metals, with smaller moments or, as in FeSe and LiFeAs, no magnetic order.", "r²SCAN can give a metal moments that are too large, or that the real one lacks, and can choose the wrong order."], "caution": "Some of these results are doubtful; see the notes after them.", "values": {"formation_energy_eV_per_atom": -0.559, "energy_above_hull_meV_per_atom": 109, "cohesive_energy_eV_per_atom": 3.74, "band_gap_eV": 0.0, "states_at_fermi_level_per_eV_per_atom": 0.34, "unenhanced_sommerfeld_coefficient_mJ_per_K2_per_mol_of_atoms": 0.8, "density_g_per_cm3": 5.62, "volume_Å3_per_atom": 20.87, "magnetic_order": "antiferromagnetic", "kind_of_order_is_decided_in_this_method": true, "net_moment_μB_per_formula_unit": 0.0, "dimensions_of_bonding": 3, "is_polar": false, "nearest_neighbours_Å": {"Fe–P": 2.31, "Ag–Ag": 2.73, "Sr–P": 3.14}, "neighbours": {"Sr": "4 P at 3.14 Å and 4 Ag at 3.38 Å", "Fe": "4 P at 2.31 Å and 4 Fe at 2.73 Å [FeP₄ tetrahedron]", "Ag": "4 Ag at 2.73 Å and 4 Sr at 3.38 Å", "P": "4 Fe at 2.31 Å and 4 Sr at 3.14 Å [PFe₄Sr₄ square antiprism]"}, "shortest_distances_of_other_pairs_Å": {"Sr–Fe": 3.41, "Sr–Sr": 3.86}, "lowest_mixture_of_other_formulas": [{"formula": "SrAgP", "space_group": "P6_3/mmc", "share_of_atoms": 0.75, "formation_energy_eV_per_atom": -0.89, "structure_is_from": "the Materials Project"}, {"formula": "Fe", "share_of_atoms": 0.25}], "energy_above_that_mixture_meV_per_atom": 109}, "structure": {"origin_choice": 2, "cell": {"a": 3.865, "c": 11.175}, "sites": [["Sr", "2c", 0.25, 0.25, 0.2515], ["Fe", "2a", 0.75, 0.25, 0], ["Ag", "2b", 0.75, 0.25, 0.5], ["P", "2c", 0.25, 0.25, 0.8863]], "relaxed_in": "r²SCAN", "before_relaxation": {"source": "a calculated one from the Alexandria database", "space_group": "P4/nmm", "origin_choice": 2, "cell": {"a": 3.854, "c": 11.04}, "sites": [["Sr", "2c", 0.25, 0.25, 0.2436], ["Fe", "2a", 0.75, 0.25, 0], ["Ag", "2b", 0.75, 0.25, 0.5], ["P", "2c", 0.25, 0.25, 0.8999]]}}, "notes_on_the_results": {"notes": ["Through its 4 P, Sr shares edges with 4 Sr and 4 Fe, and corners with 4 Sr (Sr–P–Sr 121°) and 8 Fe. Through its 4 P, Fe shares edges with 4 Sr and 4 Fe, and corners with 8 Sr and 4 Fe (Fe–P–Fe 113°). That count leaves out Ag.", "The formation energy is relative to fcc Sr (ferromagnetic in r²SCAN, unlike the real metal; the moments lower that metal by about 8 meV per Sr atom), ferromagnetic bcc Fe, fcc Ag and black P (measured enthalpies usually start from red P or else from white P, which lies higher).", "In its magnetic order, a distortion strains the crystal by up to 0.9%, which is averaged out in the structure that is given."]}, "run_times": {"relaxation_and_ground_state": ["The learned potential PET-OMat, first guess at the structure, which DFT may not use (8 atoms): 7 s on 4 vCPUs (AMD EPYC).", "r²SCAN single point, 13 runs: from 6 s (8 atoms, 324 k-points, light settings) to 27 s (8 atoms, 486 k-points, spin-polarised) on 4 vCPUs (AMD EPYC), summing to 3.4 min.", "r²SCAN single point, 17 runs (spin-polarised): from 8 s (16 atoms, 150 k-points, light settings) to 40 s (32 atoms, 72 k-points, light settings) on 16 vCPUs (AMD EPYC), summing to 5.8 min.", "r²SCAN relaxation (8 atoms, 256 k-points, 5 steps): 11 s on 4 vCPUs (AMD EPYC).", "r²SCAN relaxation, 4 runs (spin-polarised): from 9 s (8 atoms, 196 k-points, 7 steps) to 29 s (16 atoms, 100 k-points, 6 steps) on 16 vCPUs (AMD EPYC), summing to 83 s.", "r²SCAN single point (8 atoms, 256 k-points, spin-polarised, light settings): 37 s on 4 vCPUs (AMD EPYC).", "r²SCAN single point (16 atoms, 128 k-points, spin-polarised, light settings): 12 s on 16 vCPUs (AMD EPYC).", "r²SCAN single point with band energies (16 atoms, 294 k-points, bands at 123 k-points, spin-polarised): 45 s on 16 vCPUs (AMD EPYC).", "Together these used 2.4 vCPU-hours."]}}